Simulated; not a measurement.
{"formula": "YNi6Ga6", "space_group": "Immm", "property": "relaxed structure and formation energy", "method": {"name": "r²SCAN", "program": "dft", "known_error": "On alloys and other crystals with few anions or none in our tests, it missed measured formation enthalpies by 0.05 eV per atom and volumes by 1.5% on average. Its competing phases and elements may have used any of our builds. Put on one zero, their energies agreed within 0.13 meV per atom in nine of ten, but about one magnetic run in fifty ended in another state."}, "notes": ["A learned potential took the relaxation's first steps, and DFT finished it. No distortion of lower symmetry was looked for, except any that an order of spins or orbitals brings, so the crystal may be unstable against one.", "The hull is built from a list of measured and predicted phases of these elements, in the same method. Most of those were relaxed by a learned potential and then loosely by DFT, which in a few left the potential's cell as it was.", "In our tests the cohesive energies of 22 transition metals missed by 0.4 eV per atom on average, and a compound carries its elements' errors in proportion.", "The states at the Fermi level are averaged over about 0.1 eV.", "A label such as Ni1 counts that element's sites, in the structure's order.", "The formation energy is relative to hcp Y (ferromagnetic in r²SCAN, unlike the real metal; the moments lower that metal by about 40 meV per Y atom), ferromagnetic fcc Ni and α-Ga.", "Our list of phases has no other structure of this formula, so none was compared."], "caution": "Some of these results are doubtful; see the notes after them.", "values": {"formation_energy_eV_per_atom": -0.48, "energy_above_hull_meV_per_atom": 8, "cohesive_energy_eV_per_atom": 4.25, "band_gap_eV": 0.0, "states_at_fermi_level_per_eV_per_atom": 0.56, "unenhanced_sommerfeld_coefficient_mJ_per_K2_per_mol_of_atoms": 1.33, "density_g_per_cm3": 8.19, "volume_Å3_per_atom": 13.41, "magnetic_order": "ferromagnetic", "kind_of_order_is_decided_in_this_method": false, "net_moment_μB_per_formula_unit": 0.4, "dimensions_of_bonding": 3, "is_polar": false, "nearest_neighbours_Å": {"Ni–Ga": 2.45, "Ni–Ni": 2.48, "Ga–Ga": 2.56, "Y–Ga": 2.81}, "neighbours": {"Y": "8 Ga (2 at 2.81, 4 at 2.96 and 2 at 2.97 Å) and 12 Ni (4 at 3.15 and 8 at 3.21 Å)", "Ni1": "4 Ni at 2.48 Å, 6 Ga (2 at 2.52, 2 at 2.53 and 2 at 2.63 Å) and 2 Y at 3.15 Å [distorted icosahedron]", "Ni2": "6 Ga (2 at 2.45, 2 at 2.53 and 2 at 2.59 Å), 4 Ni at 2.48 Å and 2 Y at 3.21 Å [icosahedron]", "Ga1": "7 Ga (1 at 2.56, 2 at 2.96 and 4 at 3.09 Å), 6 Ni (4 at 2.59 and 2 at 2.63 Å) and 1 Y at 2.81 Å", "Ga2": "6 Ni (2 at 2.52 and 4 at 2.53 Å), 7 Ga (1 at 2.64, 2 at 2.83 and 4 at 3.09 Å) and 1 Y at 2.97 Å", "Ga3": "6 Ni (4 at 2.45 and 2 at 2.53 Å), 4 Ga (2 at 2.83 and 2 at 2.96 Å) and 2 Y at 2.96 Å"}, "lowest_mixture_of_other_formulas": [{"formula": "NiGa", "space_group": "P6/mmm", "share_of_atoms": 0.577, "formation_energy_eV_per_atom": -0.402, "structure_is_by_analogy": true}, {"formula": "YNi3Ga2", "space_group": "P-62m", "share_of_atoms": 0.231, "formation_energy_eV_per_atom": -0.566, "structure_is_by_analogy": true}, {"formula": "Y2Ni3Ga5", "space_group": "Ibam", "share_of_atoms": 0.192, "formation_energy_eV_per_atom": -0.649, "structure_is_from": "Alexandria"}], "energy_above_that_mixture_meV_per_atom": 8}, "structure": {"cell": {"a": 4.968, "b": 8.181, "c": 8.576}, "sites": [["Y", "2a", 0, 0, 0], ["Ni", "4h", 0, 0.2625, 0.5], ["Ni", "8k", 0.25, 0.25, 0.25], ["Ga", "4g", 0, 0.3436, 0], ["Ga", "4i", 0, 0, 0.3462], ["Ga", "4j", 0.5, 0, 0.1883]], "relaxed_in": "r²SCAN", "before_relaxation": {"source": "a calculated one from the Open Quantum Materials Database", "space_group": "Immm", "cell": {"a": 5.022, "b": 8.249, "c": 8.677}, "sites": [["Y", "2a", 0, 0, 0], ["Ni", "4h", 0, 0.2622, 0.5], ["Ni", "8k", 0.25, 0.25, 0.25], ["Ga", "4g", 0, 0.3429, 0], ["Ga", "4i", 0, 0, 0.3453], ["Ga", "4j", 0.5, 0, 0.1859]]}}, "notes_on_the_results": {"notes": ["The NiGa in the mixture lies 41 meV per atom below a measured form, which is in space group Pm-3m (COD 1523760).", "The YNi₃Ga₂ in the mixture lies 14 meV per atom below a measured form, which is in space group P6/mmm (COD 1523637).", "The relaxed crystal is itself among the listed phases, one built by analogy with a form of YFe₆Ga₆.", "The magnetic order is undecided, since the lowest states are too close to rank with confidence. DFT often gives a metal weak moments that the real one lacks, so this one's may not be real."]}, "run_times": {"relaxation_and_ground_state": ["The learned potential PET-OMat, first guess at the structure, which DFT may not use (13 atoms): 8 s on 4 vCPUs (AMD EPYC).", "r²SCAN single point, 6 runs (13 atoms): from 14 s (180 k-points, light settings) to 32 s (180 k-points, spin-polarised, light settings) on 4 vCPUs (AMD EPYC), summing to 2.2 min.", "r²SCAN single point, 7 runs: from 11 s (13 atoms, 540 k-points) to 30 s (13 atoms, 540 k-points, spin-polarised) on 16 vCPUs (AMD EPYC), summing to 2.3 min.", "r²SCAN relaxation, 4 runs (13 atoms): from 13 s (256 k-points, 5 steps) to 34 s (540 k-points, spin-polarised, 4 steps) on 16 vCPUs (AMD EPYC), summing to 97 s.", "r²SCAN single point with band energies (13 atoms, 540 k-points, bands at 228 k-points, spin-polarised): 48 s on 16 vCPUs (AMD EPYC).", "Together these used 85 vCPU-minutes."]}}